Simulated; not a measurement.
{"formula": "FrSr2Ta3O10", "space_group": "P4/mmm", "property": "spin–orbit splittings at the band edges", "method": {"name": "r²SCAN with spin–orbit coupling", "program": "dft", "known_error": "In our tests on 11 semiconductors with no atom heavier than tellurium, r²SCAN's split-off energies were typically 5% under the measured ones (in Carrier and Wei, arXiv:cond-mat/0403409), while its gaps are usually too narrow, and its spin splittings have had only one test against measurement (Sakano et al., arXiv:1205.3005)."}, "notes": ["The bands, and so the gap, were made self-consistent with spin–orbit coupling, with no atom moved.", "The crystal has an inversion, which with time reversal keeps every level twofold, so no band's spins are split.", "The remaining notes are on the crystal's structure and ground state.", "Nearly all the compounds of Fr from which the hull is built are copies of like elements' compounds, so a missing competing phase is likelier than usual.", "The gap in r²SCAN is typically 20 to 30% too narrow, by our tests."], "values": {"r²SCAN_gap_without_the_coupling_eV": 2.52, "r²SCAN_gap_with_the_coupling_eV": 2.49, "valence_top_at": "A", "conduction_bottom_at": "Γ", "valence_spin_splitting_meV": 0, "valence_spin_splitting_coefficient_α_eV_Å": 0, "conduction_spin_splitting_meV": 0, "conduction_spin_splitting_coefficient_α_eV_Å": 0}, "structure": {"cell": {"a": 3.94, "c": 15.601}, "sites": [["Fr", "1a", 0, 0, 0], ["Sr", "2g", 0, 0, 0.357], ["Ta", "1d", 0.5, 0.5, 0.5], ["Ta", "2h", 0.5, 0.5, 0.2214], ["O", "2e", 0, 0.5, 0.5], ["O", "2h", 0.5, 0.5, 0.1079], ["O", "2h", 0.5, 0.5, 0.3748], ["O", "4i", 0, 0.5, 0.2474]], "relaxed_in": "r²SCAN", "starting_structure": "a guess, made by putting other elements into another crystal's structure, with its cell estimated from like compounds, by learned potentials and a fit to DFT's volumes"}, "ground_state": {"method": "r²SCAN", "program": "dft", "energy_above_hull_meV_per_atom": 0, "magnetic_order": "none"}, "notes_on_the_results": {"notes": ["Without the coupling, neither edge is a threefold level that lies clear of the other bands, so no split-off energy is given."]}, "run_times": {"this_property": ["r²SCAN+SOC single point with band energies (16 atoms, 32 k-points, with a search for the band edges over many further k-points): 2.6 min on 16 vCPUs (AMD EPYC)."]}}